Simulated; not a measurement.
{"formula": "TiIr", "space_group": "Pm-3m", "property": "phonon-limited electrical resistivity", "method": {"name": "An attempt at harmonic phonons and their coupling to each spin's electrons by linear response in PBEsol, without spin–orbit coupling", "program": "dft", "known_error": "It leaves out magnons and disorder of the spins, and in our tests it gave 0.24 to 0.79 times the measured resistivities of seven magnets that are ordered at 300 K, and Fe's current a polarisation of 21%, against 77% measured in a film (arXiv:2412.20531)."}, "notes": ["It's in PBEsol since we don't run r²SCAN's linear response on magnets.", "The remaining notes are on the crystal's structure and ground state.", "A real form can lie above another if it is made at high pressure or temperature. DFT can also misrank two forms, as r²SCAN puts rutile above anatase, and hcp Co above bcc.", "The magnetic orders were compared without spin–orbit coupling, which is strong on Ir, and can change which is lowest."], "caution": "The crystal's structure or ground state is in some doubt; see the notes after the results.", "values": {"resistivity_300K_microohm_cm": null}, "structure": {"cell": {"a": 3.106}, "sites": [["Ti", "1a", 0, 0, 0], ["Ir", "1b", 0.5, 0.5, 0.5]], "relaxed_in": "r²SCAN", "starting_structure": "a calculated one from the Materials Project"}, "ground_state": {"method": "r²SCAN", "program": "dft", "energy_above_hull_meV_per_atom": 112, "magnetic_order": "ferromagnetic"}, "notes_on_the_results": {"notes": ["No value is given. PBEsol loses its moments, so the response would be of another state than the ground state's. Either state may be the real one.", "The remaining notes are on the crystal's structure and ground state.", "The crystal lies 112 meV per atom above another structure of this formula, one from OQMD in space group Cmmm.", "DFT often gives a metal weak moments that the real one lacks, so this one's may not be real."]}, "run_times": {"this_property": ["PBEsol single point (2 atoms, 500 k-points, spin-polarised): 7 s on 4 vCPUs (Intel Xeon).", "PBEsol relaxation, 3 runs (2 atoms): from 10 s (6,750 k-points, 3 steps) to 15 s (6,750 k-points, spin-polarised, 2 steps) on 4 vCPUs (Intel Xeon), summing to 39 s.", "Together these used 3.1 vCPU-minutes."]}}